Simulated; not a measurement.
{"series": "Films of Li2RhGa (space group F-43m) with diffuse faces", "what_changes": "the face and the current's direction", "about": "These values are gathered from the members' own records, and the series may have further members that aren't given here. A pair of members is compared in the methods that have both. The methods disagree on it if two put it in opposite orders, each by more than any stated margin, and it's otherwise too close to tell if one is within that margin. Signs are counted likewise. A percentage is null where the mean size is within the margin. Agreement between methods doesn't show that they're right.", "quantities": [{"quantity": "the resistivity at 10 nm and 295 K, in µΩ cm", "methods_and_checks": ["Plane-wave PAW DFT, on perfect crystals, each at its functional's own 0 K lattice. Each film or square line is a flawless single crystal at 295 K, with the bulk's bands, and with walls that are assumed to scatter every electron diffusely. Grain boundaries, liners, surface states and confinement are left out, so the narrowest widths only show that model's limit. It's solved in the relaxation-time approximation, in which each state takes the transport time of the nearest patch of the Fermi surface in the bulk's full Boltzmann solution for scattering by phonons. A mean is over 192 evenly spread orientations, as for long grains in series. This model passed its lab check on elemental metals' films. With diffuse faces the main method differed from 16 measured rises in resistivity of thin single-crystal films, of 6 elemental metals and nearly all from one laboratory, by 39% on average (12 too low), where our limit for passing is 50%, and gave about half of the one magnet's. It differed from 12 less certain values by a factor of 1.5 on average. An earlier study of this model missed a stricter limit on more films. Lines are unchecked. No compound has a firm check. The indices count a conventional cell whose a, b and c are 5.94, 5.94 and 5.94 Å."], "members": [{"member": "(001), with the current along [110]", "r²SCAN": 13.8, "PBEsol": 13.3, "RPBE": 14.7, "r²SCAN with spin–orbit coupling": 14.0}, {"member": "(001), with the current at right angles to [110]", "r²SCAN": 13.8, "PBEsol": 13.3, "RPBE": 14.7, "r²SCAN with spin–orbit coupling": 14.0}, {"member": "(110), with the current along [1-10]", "r²SCAN": 11.0, "PBEsol": 10.5, "RPBE": 11.6, "r²SCAN with spin–orbit coupling": 11.2}, {"member": "(110), with the current at right angles to [1-10]", "r²SCAN": 13.1, "PBEsol": 12.6, "RPBE": 13.8, "r²SCAN with spin–orbit coupling": 13.3}, {"member": "(111), with the current along [10-1]", "r²SCAN": 12.2, "PBEsol": 11.7, "RPBE": 13.0, "r²SCAN with spin–orbit coupling": 12.4}, {"member": "(111), with the current at right angles to [10-1]", "r²SCAN": 12.2, "PBEsol": 11.7, "RPBE": 13.0, "r²SCAN with spin–orbit coupling": 12.4}], "agreement": {"margin": 0.1, "all methods": {"on_each_member's_sign": {"agree": 6, "disagree": 0}, "on_each_pair's_order": {"agree": 13, "disagree": 0, "too_close_to_tell": 2}}, "PBEsol against r²SCAN": {"on_each_member's_sign": {"agree": 6, "disagree": 0}, "on_each_pair's_order": {"agree": 13, "disagree": 0, "too_close_to_tell": 2}, "mean_difference": -0.5, "mean_absolute_difference_as_percent_of_the_mean_size": 3.9, "mean_absolute_difference_in_changes_between_members_as_percent_of_their_mean_size": 0.0}, "RPBE against r²SCAN": {"on_each_member's_sign": {"agree": 6, "disagree": 0}, "on_each_pair's_order": {"agree": 13, "disagree": 0, "too_close_to_tell": 2}, "mean_difference": 0.783, "mean_absolute_difference_as_percent_of_the_mean_size": 6.2, "mean_absolute_difference_in_changes_between_members_as_percent_of_their_mean_size": 10.7}, "r²SCAN with spin–orbit coupling against r²SCAN": {"on_each_member's_sign": {"agree": 6, "disagree": 0}, "on_each_pair's_order": {"agree": 13, "disagree": 0, "too_close_to_tell": 2}, "mean_difference": 0.2, "mean_absolute_difference_as_percent_of_the_mean_size": 1.6, "mean_absolute_difference_in_changes_between_members_as_percent_of_their_mean_size": 0.0}}}]}